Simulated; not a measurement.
{"material": "amorphous SiO₂/largely crystalline HfO₂ with an oxide layer of 50% Dy and 50% Mg", "family": "dipole layers between amorphous silica and largely crystalline hafnia", "design": {"dopant": "Mg", "codopant": "Dy", "share": 50}, "added_cations_1e14_per_cm2": {"Dy": 3.63, "Mg": 3.63}, "method": "Learned potentials made this structure. NEP89 quenched the two films, and PET-MAD relaxed them, and then, with every mass set to 25 u, melted the middle of the stack at 5000 K, held it at 3200 K for 4.5 ps, cooled it to 1400 K in 9 ps and then to 100 K, and relaxed it. r²SCAN in our DFT code at 500 eV (PAW, Γ point, dipole correction) then relaxed it for up to 12 steps, towards 0.12 eV/Å. Atoms tagged 0 stayed where the potentials put them, and those tagged 2 moved as one body. The undoped stacks' and crystalline oxides' values were calculated beforehand in our DFT code, with the same PAW files. A threshold shift is the vacuum step of a blank, which is the same stack with a layer of HfO₂, less this stack's. The learned potential is poor for open 4f shells, so it melted Y in place of Dy, and only the DFT relaxation tells the two apart. There Dy is trivalent, with its 4f electrons held in the core, so their levels are left out of the gap.", "check_against_measurements": "This method missed its check: for six elements, differences between mean shifts were 0.32 V off, where 0.25 was allowed and predicting no change gives 0.44. That supports a large change's direction, and not its size. The other quantities are unchecked. Measured with Dy alone, in other stacks: about −0.25 V from a 1 nm cap, of which an unknown share reached the interface (Van Elshocht et al., Journal of Vacuum Science and Technology B 27, 209, 2009).", "limits": "There is no silicon channel, gate metal or fixed charge, and the layer was put at the interface by hand. The potentials have no explicit long-range electrostatics. PET-MAD's energies favour large dipoles more than r²SCAN's do, so it probably exaggerates differences between layers. The slab's free faces can set its gap. The melt's height is fixed by an assumed volume for each oxide, which the added thickness mostly repeats.", "note": "This is one small glass. Its step scatters from glass to glass by 0.6 to 1.2 V, depending on the layer, so only the mean of many is a prediction. A state's shares are as our DFT code divides it among the atoms, and another division would give other shares.", "caution": "Some of these results are doubtful; see the notes after them.", "zero_of_the_shifts": "The blank only adds HfO₂ to HfO₂, which should shift nothing, yet its vacuum step lies 0.26 ± 0.05 V from that of the stack with no layer, for an unknown cause. So the zero of these shifts is unsure by about that much, and those from the blank were mostly more negative than the measured ones.", "threshold_shift_of_all_cells_V": {"mean": -0.388, "standard_error": 0.078, "cells": 128, "mean_from_the_stack_with_no_layer": -0.124}, "r2SCAN": {"vacuum_step_hafnia_less_silica_eV": -0.417, "slab_gap_eV": 4.094, "highest_filled_state_shares": {"O": 0.96, "Si": 0.0, "Hf": 0.04, "Mg": 0.0, "Dy": 0.0}, "lowest_empty_state_shares": {"O": 0.6, "Si": 0.14, "Hf": 0.02, "Mg": 0.03, "Dy": 0.21}, "threshold_shift_V": -1.167, "largest_force_left_eV_per_angstrom": 0.401, "dopants": {"Dy": {"effective_coordination_number": 4.59, "oxygen_bond_angstrom": 2.218, "share_of_its_oxygens_on_Si": 0.71, "share_of_its_oxygens_on_Hf": 0.35}, "Mg": {"effective_coordination_number": 4.59, "oxygen_bond_angstrom": 2.056, "share_of_its_oxygens_on_Si": 0.5, "share_of_its_oxygens_on_Hf": 0.56}}, "Si_O_Si_bridges": 41, "oxygens_on_one_Si": 14, "O_O_bonds": 0}, "structure_from_the_learned_potentials": {"cell_angstrom": [10.5, 10.5, 28.0], "elements": "O O Si O O O O Si O O O Si O O O Si O Si Si O O O O O O O Si O Si Si O O O Si O O Si O Si O Si O O O O Si O O Si O Si O O O O Si O O Si O O Si Si O O Si Si O Si Si O O O Hf O Hf O Hf Hf Hf Hf Hf O O O O O Hf O O O O O O O Hf O Hf O Hf O Hf O O Hf O Hf O Hf O O O Hf O O O O Hf O O O O O Hf O Hf Hf O O O Hf O Hf O O O O Hf O Hf O O O O Mg O O Mg O O Dy O O Mg O O Dy Dy O Dy O Mg", "tags": "011101100111100111110100110110010101000001100110000011000111101100001101111222121222221211121211222122211122121111222122121211211211111122222121111111111111111111", "positions_angstrom": [[8.967, 6.445, 8.062], [10.1, 0.658, 13.703], [1.472, 7.11, 12.481], [4.681, 6.916, 9.666], [9.405, 0.626, 7.948], [7.27, 5.479, 12.11], [9.128, 4.943, 10.161], [9.169, 3.607, 6.193], [5.308, 5.463, 5.234], [5.707, 2.676, 13.701], [2.55, 3.621, 13.044], [4.007, 7.242, 14.093], [4.718, 7.598, 12.54], [7.286, 8.563, 7.826], [1.901, 3.538, 7.475], [10.095, 2.339, 13.826], [8.171, 0.241, 10.08], [2.043, 4.342, 8.897], [9.604, 10.412, 9.396], [3.21, 9.907, 9.97], [4.008, 9.13, 7.315], [3.654, 4.645, 8.963], [6.119, 5.39, 7.667], [0.86, 5.498, 8.735], [0.169, 3.058, 12.488], [7.184, 1.462, 12.132], [3.455, 10.267, 8.31], [4.19, 1.656, 11.435], [0.671, 9.847, 13.835], [6.698, 5.622, 6.115], [3.082, 10.198, 5.153], [0.387, 0.222, 10.253], [2.336, 0.606, 7.486], [7.322, 0.011, 11.414], [7.866, 4.524, 5.768], [0.407, 2.666, 15.225], [9.377, 0.523, 6.321], [7.292, 7.122, 5.759], [1.704, 3.716, 5.872], [3.676, 7.601, 5.019], [1.979, 0.696, 5.892], [0.578, 8.506, 12.659], [7.432, 4.269, 15.811], [3.804, 6.419, 7.199], [4.608, 0.813, 8.833], [4.531, 0.462, 10.42], [5.774, 10.083, 10.952], [8.884, 2.026, 5.869], [8.414, 7.812, 8.736], [9.402, 3.874, 7.778], [4.685, 5.792, 8.39], [0.396, 0.261, 5.744], [0.927, 5.627, 12.135], [3.984, 5.312, 11.629], [2.661, 4.949, 5.31], [9.754, 5.168, 8.683], [0.123, 4.007, 5.511], [6.458, 4.503, 9.976], [7.14, 1.851, 13.753], [2.493, 7.549, 11.238], [7.653, 7.119, 10.098], [7.172, 8.71, 6.192], [7.618, 5.472, 10.521], [1.706, 3.707, 10.38], [8.358, 9.813, 5.823], [4.127, 9.036, 5.698], [3.829, 6.07, 5.616], [2.122, 2.226, 5.316], [4.006, 6.812, 11.157], [1.379, 4.015, 11.963], [5.762, 9.239, 5.526], [9.619, 8.772, 9.126], [2.706, 6.479, 16.836], [7.309, 3.106, 17.545], [0.198, 9.304, 15.256], [3.869, 9.331, 21.446], [0.368, 5.45, 22.926], [2.116, 1.494, 22.549], [3.905, 8.152, 17.308], [7.365, 4.087, 21.456], [5.616, 5.735, 18.893], [2.118, 6.747, 22.554], [9.107, 5.497, 20.974], [7.369, 7.895, 22.981], [9.105, 0.246, 20.963], [0.367, 7.893, 22.977], [7.432, 6.863, 19.163], [0.367, 4.084, 21.451], [5.655, 9.491, 17.398], [2.014, 4.037, 17.328], [8.892, 9.638, 17.252], [5.62, 8.217, 21.165], [7.317, 4.302, 19.221], [2.116, 5.496, 20.971], [0.517, 6.864, 18.649], [7.335, 8.284, 17.733], [7.364, 2.642, 22.979], [7.366, 9.333, 21.446], [9.114, 2.971, 21.162], [9.312, 5.822, 18.907], [9.116, 8.217, 21.162], [0.366, 9.332, 21.448], [7.361, 0.2, 22.92], [0.355, 4.331, 19.312], [9.102, 0.452, 18.799], [0.196, 5.449, 14.985], [9.113, 1.496, 22.548], [5.615, 2.97, 21.165], [2.091, 0.039, 18.875], [5.618, 5.499, 20.972], [0.262, 9.61, 19.324], [9.284, 4.463, 17.377], [8.881, 5.653, 15.601], [3.595, 1.443, 18.638], [3.868, 0.197, 22.919], [2.118, 2.967, 21.159], [0.367, 2.64, 22.972], [0.208, 3.038, 17.292], [5.614, 0.247, 20.961], [3.867, 7.892, 22.976], [8.96, 1.835, 17.075], [2.117, 8.217, 21.162], [3.909, 9.54, 19.318], [5.618, 6.746, 22.559], [5.679, 1.898, 17.304], [3.968, 3.045, 17.506], [5.615, 1.493, 22.549], [7.395, 1.55, 19.061], [3.893, 6.876, 19.0], [0.359, 0.199, 22.919], [5.591, 0.432, 18.798], [8.531, 2.75, 13.915], [2.172, 5.662, 18.722], [7.383, 9.564, 19.33], [2.17, 9.246, 17.352], [0.592, 1.468, 18.444], [7.364, 5.45, 22.936], [9.116, 6.747, 22.558], [3.864, 2.639, 22.978], [3.867, 4.084, 21.453], [2.114, 0.244, 20.966], [3.854, 4.298, 19.284], [3.867, 5.449, 22.928], [8.964, 7.036, 17.09], [1.666, 9.745, 11.215], [4.244, 8.36, 15.187], [7.462, 6.804, 14.735], [5.965, 5.569, 15.702], [2.077, 10.474, 13.266], [5.8, 6.965, 17.177], [7.034, 7.515, 12.802], [3.421, 2.834, 15.592], [7.892, 9.358, 12.344], [0.254, 8.426, 17.213], [7.235, 0.646, 14.773], [5.448, 4.43, 17.322], [3.556, 1.793, 13.748], [5.415, 3.736, 11.667], [4.46, 5.76, 14.529], [2.286, 4.896, 15.171], [2.391, 6.998, 13.816], [8.946, 0.162, 15.553]]}, "structure_after_r2SCAN": {"cell_angstrom": [10.5, 10.5, 28.0], "elements": "O O Si O O O O Si O O O Si O O O Si O Si Si O O O O O O O Si O Si Si O O O Si O O Si O Si O Si O O O O Si O O Si O Si O O O O Si O O Si O O Si Si O O Si Si O Si Si O O O Hf O Hf O Hf Hf Hf Hf Hf O O O O O Hf O O O O O O O Hf O Hf O Hf O Hf O O Hf O Hf O Hf O O O Hf O O O O Hf O O O O O Hf O Hf Hf O O O Hf O Hf O O O O Hf O Hf O O O O Mg O O Mg O O Dy O O Mg O O Dy Dy O Dy O Mg", "tags": "011101100111100111110100110110010101000001100110000011000111101100001101111222121222221211121211222122211122121111222122121211211211111122222121111111111111111111", "positions_angstrom": [[8.967, 6.445, 8.062], [9.926, 0.554, 13.375], [1.276, 6.974, 12.262], [4.622, 6.954, 9.579], [9.405, 0.626, 7.948], [7.821, 5.926, 12.38], [9.11, 4.968, 10.157], [9.169, 3.607, 6.193], [5.308, 5.463, 5.234], [5.627, 2.946, 13.445], [2.574, 3.44, 12.76], [3.81, 6.966, 13.826], [4.546, 7.491, 12.346], [7.286, 8.563, 7.826], [1.901, 3.538, 7.475], [10.048, 2.228, 13.508], [8.272, 0.077, 10.225], [2.061, 4.35, 8.845], [9.646, 10.368, 9.373], [3.274, 9.782, 9.919], [4.008, 9.13, 7.315], [3.706, 4.587, 8.914], [6.119, 5.39, 7.667], [0.86, 5.498, 8.735], [0.206, 2.856, 12.171], [7.057, 1.424, 12.092], [3.455, 10.267, 8.31], [4.149, 1.505, 11.362], [0.443, 9.695, 13.533], [6.698, 5.622, 6.115], [3.082, 10.198, 5.153], [0.472, 0.195, 10.146], [2.336, 0.606, 7.486], [7.316, -0.048, 11.506], [7.866, 4.524, 5.768], [0.394, 2.495, 14.877], [9.377, 0.523, 6.321], [7.292, 7.122, 5.759], [1.704, 3.716, 5.872], [3.676, 7.601, 5.019], [1.979, 0.696, 5.892], [0.335, 8.343, 12.411], [7.29, 3.953, 15.435], [3.804, 6.419, 7.199], [4.608, 0.813, 8.833], [4.58, 0.328, 10.379], [5.812, 9.961, 10.933], [8.884, 2.026, 5.869], [8.414, 7.812, 8.736], [9.402, 3.874, 7.778], [4.685, 5.792, 8.39], [0.396, 0.261, 5.744], [0.844, 5.473, 11.85], [3.542, 5.352, 11.386], [2.661, 4.949, 5.31], [9.754, 5.168, 8.683], [0.123, 4.007, 5.511], [6.405, 4.815, 10.452], [7.058, 2.149, 13.592], [2.293, 7.571, 11.047], [7.696, 7.221, 10.109], [7.172, 8.71, 6.192], [7.749, 5.673, 10.777], [1.737, 3.533, 10.197], [8.358, 9.813, 5.823], [4.127, 9.036, 5.698], [3.829, 6.07, 5.616], [2.122, 2.226, 5.316], [3.807, 6.842, 10.979], [1.365, 3.895, 11.74], [5.762, 9.239, 5.526], [9.676, 8.752, 9.017], [2.575, 6.029, 16.476], [7.097, 2.468, 16.967], [-0.011, 9.184, 14.955], [3.721, 8.641, 20.994], [0.219, 4.76, 22.474], [1.968, 0.804, 22.097], [3.81, 7.658, 17.043], [7.216, 3.397, 21.004], [5.534, 5.104, 18.465], [1.969, 6.056, 22.102], [8.959, 4.807, 20.522], [7.221, 7.205, 22.528], [8.957, -0.444, 20.511], [0.219, 7.202, 22.524], [7.332, 6.209, 18.597], [0.218, 3.394, 20.999], [5.549, 8.957, 16.945], [1.893, 3.581, 16.988], [8.584, 9.234, 16.729], [5.472, 7.526, 20.713], [7.151, 3.627, 18.699], [1.968, 4.806, 20.518], [0.458, 6.241, 18.456], [7.217, 7.668, 17.144], [7.216, 1.952, 22.526], [7.218, 8.643, 20.994], [8.965, 2.28, 20.71], [9.22, 5.272, 18.479], [8.968, 7.526, 20.71], [0.217, 8.642, 20.995], [7.213, -0.49, 22.468], [0.1, 3.617, 18.884], [8.933, -0.148, 18.366], [0.072, 5.303, 14.487], [8.964, 0.806, 22.096], [5.467, 2.28, 20.712], [1.919, -0.531, 18.442], [5.47, 4.809, 20.52], [0.08, 8.963, 18.815], [9.301, 4.116, 16.815], [8.779, 5.319, 15.185], [3.427, 0.832, 18.256], [3.72, -0.493, 22.467], [1.97, 2.277, 20.707], [0.219, 1.95, 22.519], [0.097, 2.572, 17.045], [5.466, -0.443, 20.508], [3.719, 7.201, 22.524], [8.904, 1.415, 16.73], [1.969, 7.527, 20.71], [3.77, 8.895, 18.849], [5.47, 6.056, 22.107], [5.447, 1.327, 16.933], [3.776, 2.484, 17.176], [5.466, 0.803, 22.097], [7.234, 0.928, 18.565], [3.783, 6.276, 18.685], [0.21, -0.491, 22.467], [5.471, -0.177, 18.376], [8.561, 2.884, 13.522], [2.12, 5.151, 18.375], [7.26, 8.898, 18.873], [2.035, 8.718, 16.9], [0.473, 0.863, 18.04], [7.215, 4.76, 22.484], [8.967, 6.057, 22.106], [3.715, 1.949, 22.526], [3.719, 3.393, 21.001], [1.966, -0.446, 20.514], [3.729, 3.68, 18.889], [3.718, 4.759, 22.476], [9.084, 6.633, 16.767], [1.636, 9.547, 11.044], [4.243, 8.025, 14.904], [7.278, 6.832, 14.993], [5.698, 5.055, 15.355], [1.896, 10.268, 13.01], [5.537, 6.404, 16.839], [6.763, 7.622, 13.109], [3.256, 2.438, 15.257], [7.746, 9.413, 12.648], [0.136, 7.977, 16.848], [7.126, 1.117, 14.817], [5.238, 3.851, 16.863], [3.349, 1.477, 13.471], [4.891, 3.715, 11.529], [4.281, 5.456, 14.107], [2.07, 4.535, 14.907], [2.196, 6.875, 13.59], [8.748, -0.032, 15.196]]}, "notes_on_the_results": {"known_limit": "Where our DFT code holds a lanthanide's 4f shell in the core, it uses pslibrary's PAW files with an added f projector. That projector was set by agreement with VASP, so a repeat in VASP isn't wholly independent. "}, "run_times": ["melt and quench of 2 cells with the learned potential PET-MAD, 64 runs (162 atoms): 2,444 to 7,464 s each on 4 vCPUs (AMD EPYC, Intel Xeon).", "r²SCAN relaxation in our DFT code, 128 runs (162 atoms): 111 to 1,557 s each on 16 vCPUs (AMD EPYC, Intel Xeon).", "HSE06 single point in our DFT code, 4 runs (162 atoms): 434 to 1,188 s each on 16 vCPUs (AMD EPYC, Intel Xeon)."]}